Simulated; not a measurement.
{"formula": "Sr6Nb2O11", "space_group": "P1", "property": "surface energy and band edges", "of": {"face": "(0 1 2)", "terminations": ["half a plane of Sr2O2, with O at 0.28 Å beneath it as cut", "half a plane of Sr2O2, with SrO at 0.44 Å beneath it as cut"]}, "method": {"name": "r²SCAN on a slab", "program": "dft"}, "notes": ["The cut leaves half of one plane on each side, and a face that ends in a whole plane can have very different values.", "The cut breaks 16.9 Sr–O (2.41 to 2.83 Å) and 3.2 Nb–O (1.98 to 2.02 Å) bonds per nm², for the two new faces together.", "The slab's two sides differ, so its energy and stress are their means, and any pair of numbers is in the order of the terminations.", "The slab is bare and stoichiometric. A learned potential (PET-OMat) chose its cut.", "The remaining notes are on the crystal's structure and ground state.", "In a wide-gap oxide of Ti, V, Nb, Ta, Mo or W, the gap in r²SCAN is typically 0 to 15% below the measured edge of absorption, by our tests."], "caution": "Some of these results are doubtful; see the notes after them.", "structure": {"cell": {"a": 5.952, "b": 5.962, "c": 19.284, "alpha": 81.7, "beta": 82.42, "gamma": 60.09}, "sites": [["Sr", "1a", 0, 0, 0], ["Sr", "1a", 0.0257, 0.081, 0.8166], ["Sr", "1a", 0.177, 0.2625, 0.402], ["Sr", "1a", 0.2273, 0.3586, 0.2186], ["Sr", "1a", 0.3091, 0.3161, 0.0301], ["Sr", "1a", 0.3882, 0.4441, 0.689], ["Sr", "1a", 0.4734, 0.5877, 0.5004], ["Sr", "1a", 0.5252, 0.6342, 0.3178], ["Sr", "1a", 0.6641, 0.7178, 0.9011], ["Sr", "1a", 0.6924, 0.7954, 0.7183], ["Sr", "1a", 0.8271, 0.8905, 0.5292], ["Sr", "1a", 0.8774, 0.0428, 0.1888], ["Nb", "1a", 0.0281, 0.2454, 0.6093], ["Nb", "1a", 0.342, 0.3997, 0.8596], ["Nb", "1a", 0.6742, 0.6796, 0.1093], ["Nb", "1a", 0.8483, 0.9568, 0.359], ["O", "1a", 0.0065, 0.6797, 0.1093], ["O", "1a", 0.0528, 0.5182, 0.7954], ["O", "1a", 0.0836, 0.0691, 0.2964], ["O", "1a", 0.0968, 0.6719, 0.9236], ["O", "1a", 0.1479, 0.7031, 0.4167], ["O", "1a", 0.1601, 0.0632, 0.529], ["O", "1a", 0.1831, 0.4761, 0.5817], ["O", "1a", 0.2153, 0.1081, 0.6901], ["O", "1a", 0.2337, 0.1548, 0.9126], ["O", "1a", 0.4443, 0.6453, 0.802], ["O", "1a", 0.4863, 0.8041, 0.0288], ["O", "1a", 0.5194, 0.0392, 0.1369], ["O", "1a", 0.5411, 0.5553, 0.1898], ["O", "1a", 0.5443, 0.2005, 0.3047], ["O", "1a", 0.5903, 0.1199, 0.7984], ["O", "1a", 0.6244, 0.8425, 0.422], ["O", "1a", 0.6283, 0.2911, 0.9244], ["O", "1a", 0.6967, 0.5777, 0.6097], ["O", "1a", 0.7522, 0.2404, 0.4214], ["O", "1a", 0.7976, 0.0904, 0.6361], ["O", "1a", 0.9023, 0.32, 0.0817], ["O", "1a", 0.9294, 0.6883, 0.2941]], "relaxed_in": "r²SCAN", "starting_structure": "a calculated one from the Alexandria database", "slab": {"atoms": 190, "thickness_A": 23.6, "surface_cell": {"a": 5.95, "b": 21.04, "gamma": 97.0}}}, "values": {"mean_surface_energy_J_per_m2": null, "ionisation_energy_eV": null, "electron_affinity_eV": null}, "ground_state": {"method": "r²SCAN", "program": "dft", "energy_above_hull_meV_per_atom": 0, "magnetic_order": "none"}, "notes_on_the_results": {"notes": ["As cut, the slab has an electric field inside, from a polar cut or from charge that passes between its sides, and it wasn't relaxed. Another termination of this face needn't have one. Such a field tilts a slab's levels, and makes its energy depend on its thickness. So its figures are unreliable, and none is given as a value."], "on_the_method": {"known_error": "None applies, since it gives no value."}}, "run_times": {"this_property": ["The learned potential PET-OMat, first guess at the structure, which DFT may not use (38 atoms): 15 s on 4 vCPUs (Intel Xeon).", "The learned potential PET-OMat, screening and relaxations of candidate slabs, 7 runs: from 1.9 min (at most 128 atoms, 1 face) to 14 min (at most 128 atoms, 15 faces) on 16 vCPUs, summing to 42 min.", "r²SCAN single point, 29 runs: from 17 s (38 atoms, 24 k-points) to 12 min (152 atoms, 30 k-points, cell with vacuum) on 16 vCPUs (AMD EPYC), summing to 1.7 h.", "r²SCAN single point (190 atoms, 30 k-points, cell with vacuum): 9.2 min on 32 vCPUs (AMD EPYC).", "r²SCAN relaxation in a fixed cell, 2 runs (3 k-points, cell with vacuum): 75 s (114 atoms, 6 steps) and 3.6 min (190 atoms, 8 steps) on 16 vCPUs (AMD EPYC).", "r²SCAN single point with band energies, 3 runs: from 15 s (38 atoms, 16 k-points, bands at 1 k-point) to 8.8 min (190 atoms, 4 k-points, bands at 14 k-points, cell with vacuum) on 16 vCPUs, summing to 9.4 min.", "HSE06 single point with band energies (38 atoms, 16 k-points, bands at 4 k-points): 71 s on 32 vCPUs (AMD EPYC).", "HSE06 single point (114 atoms, 3 k-points, cell with vacuum): 5.6 min on 16 vCPUs (AMD EPYC).", "Together these used 49 vCPU-hours.", "These runs were for 9 cuts of its faces together."]}}